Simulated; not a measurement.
{"formula": "RbPdH2", "space_group": "Cmcm", "property": "optical response and colour of a metal", "method": {"name": "r²SCAN", "program": "dft", "known_error": "In our tests on 21 metals, its reflectance near 633 nm missed the measured one by 4 percentage points in the median, but by 19 to 28 in copper, TiN and AuAl₂, and in an earlier test by 38 in VN."}, "notes": ["The spectrum is that of independent particles, without local fields or spin–orbit coupling. The free electrons' damping isn't calculated, but taken as 0.1 eV. The transitions between bands are smeared by 0.1 eV, and their lifetimes, which would smooth peaks and dips, are left out.", "A reflectance is a flat surface's at normal incidence, and the colour is that of its mirror reflection in daylight. They and ε are means over polarisations. The film is free-standing and has that mean ε, and the sunlight is AM1.5G. The sphere is far smaller than the wavelength, and a value for a range is a mean over photon energy.", "The lowest plasmon is taken as the first energy at which ε₁ rises through zero with an ε₂ under 2, or under 5 if that zero is sharp. The strongest peak of energy loss can lie far higher."], "caution": "Some of these results are doubtful; see the notes after them.", "values": {"unscreened_plasma_energy_of_free_electrons_eV": 2.91, "least_unscreened_plasma_energy_over_polarisations_eV": 0.73, "polarisation_of_plasmon_and_onset": "along c", "lowest_plasmon_eV": 2.89, "interband_onset_eV": 1.84, "width_of_clear_window_above_plasmon_eV": 0.0, "reflectance_percent": {"450 nm": 18, "550 nm": 20, "633 nm": 22, "650 nm": 22}, "permittivity_at_633_nm": {"ε1": 2.2, "ε2": 1.7}, "interband_ε2": {"0.5 eV": 0.0, "0.75 eV": 0.01, "1 eV": 0.01, "1.25 eV": 0.02, "1.5 eV": 0.28, "2 eV": 1.6, "3 eV": 1.7, "5 eV": 1.8}, "colour_CIELAB": {"L*": 52, "a*": 1, "b*": 5, "C*": 5}, "sunlight_absorbed_by_an_opaque_piece_percent": 70, "daylight_through_a_10_nm_film_percent": 87, "width_of_hyperbolic_range_eV": 1.46, "absorption_of_a_small_sphere_in_water_um2_per_um3": {"400 to 700 nm": 17, "700 to 1350 nm": 14}, "mean_interband_ε2_from_800_to_2500_nm": 0.04}, "structure": {"cell": {"a": 5.456, "b": 10.971, "c": 5.431}, "sites": [["Rb", "4c", 0, 0.157, 0.25], ["Pd", "4c", 0, 0.4922, 0.25], ["H", "8f", 0, 0.3978, 0.5067]], "relaxed_in": "r²SCAN", "starting_structure": "a guess, made by putting other elements into another crystal's structure, and relaxing or resizing it with learned potentials"}, "ground_state": {"method": "r²SCAN", "program": "dft", "energy_above_hull_meV_per_atom": 0, "magnetic_order": "none"}, "notes_on_the_results": {"notes": ["The free electrons' plasma energy is 2.91 eV (1.3 along a, 0.7 along b and 4.8 along c). The plasmon is given for light polarised along c, where the crystal conducts best. With the transitions between bands, the lowest plasmon lies at 2.89 eV, where that polarisation's ε₁ rises through zero and ε₂, with the free electrons' part, is 1.3. By axis, the lowest plasmons are: 0.65 eV along a, 0.34 eV along b and 2.89 eV along c.", "Up to 8 eV, the mean ε₂ of the transitions between bands has local peaks of 1.6 at 2.0 eV, 2.8 at 4.0 eV and 2.9 at 6.8 eV. For light polarised along c, the ε₂ of the transitions between bands first reaches 1 at 1.84 eV. It is over 1 at the plasmon, so no clear window, in which it would stay under 1, opens there.", "At 633 nm, by axis, ε is 4.2 + 0.22i along a, 3.7 + 2.5i along b and −1.4 + 2.3i along c. Depending on the polarisation, it reflects 12% along a, 15% along b and 39% along c, a contrast of 27 points.", "Between 0.5 and 5 eV, a small sphere of it in water absorbs with its most prominent peak at 1.68 eV, where its cross-section for each volume is 102 μm² per μm³ and ε is −3.6 + 0.59i for the polarisation that absorbs most. The sphere's plasmon needs ε₁ near −3.5 and a small ε₂.", "From 0.39 eV to 1.85 eV the crystal is hyperbolic: ε₁ is negative for one polarisation and positive for another, and in both larger in size than ε₂. The loss matters least at 1.33 eV, where ε is 3.2 + 0.07i along a, 4.8 + 0.12i along b and −9.1 + 0.98i along c. Its lower end is set by the positive ε₁, and just beyond it ε is 0.76 + 0.91i along b. Its upper end is set by the negative ε₁, and just beyond it ε is −1.5 + 1.6i along c.", "Its free electrons move almost only along one direction. Such a metal often opens a gap by a Peierls distortion, which needs a larger cell or less symmetry than the relaxation allows."]}, "run_times": {"this_property": ["r²SCAN single point with independent-particle optics (8 atoms, 360 k-points, 180-point k-mesh for the optics, 87 bands, k·p interpolation between the k-points): 71 s on 4 vCPUs (Intel Xeon)."]}}